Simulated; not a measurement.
{"material": "amorphous Zr₀.₉Ga₀.₁O₁.₉₅ on 4H-SiC", "family": "amorphous insulators on GaN and silicon carbide", "design": {"channel": "4H-SiC", "host": "Zr", "guest": "Ga", "share": 0.1, "nitrogen": 0}, "what": "one cell of amorphous Zr₀.₉Ga₀.₁O₁.₉₅", "formula": "Ga4Zr31O68", "method": "Quenched from the melt with the learned potential PET-MAD, which also gave the vibrations, and relaxed with its cell in r²SCAN (our DFT code). The gap with vibrations is from one snapshot, so its difference from the gap at rest is noisy. A gap is at Γ. It passes over one filled level for every 20 anions, and up to as many empty ones that are spread over fewer than ten atoms. The optical permittivity is from r²SCAN in VASP.", "check_against_measurements": {"summary": "Barriers for holes were compared with 18 photoemission values from three groups, mostly of simple oxides on GaN. A change of insulator within one group's values was 0.63 eV off, against 1.03 eV for predicting no change, but among the metal oxides alone it was hardly better than predicting no change. Barriers for electrons failed the same check (1.6 eV off, no better than no change), and oxynitrides, the interface's own dipole and the other properties are unchecked.", "properties": {"barrier for holes": {"bar": "missed, with an error in a change of 0.63 eV, where 0.5 was allowed and predicting no change gives 1.03", "least_change_taken_as_resolved": "0.65 eV"}}, "failed": {"barrier for electrons": "an error in a change of 1.63 eV, against a bar of 0.50 and 1.60 for predicting no change"}}, "known_limit": "Against 12 measured cases on GaN and SiC, ten of this method's conduction edges were within about 0.8 eV, as often high as low. MgO's was about 3 eV too low, and that of an oxide of Al and Ti 1.5 eV too high. So a change in the barrier for electrons between insulators was no better than predicting none.", "caveats": ["By our own rule, a cell is partly crystallised if its cations' strongest Bragg peak is over half a perfect crystal's. Glassy ones have 0.15 to 0.4 of it, and some lie between.", "The hybrid's gaps of these glasses can miss those of real films by about 2 eV either way. Silica's is 9.9 eV against a measured 8.9 (Afanas'ev and Stesmans, 2000), and MgO's barriers on GaN are 2.3 eV for holes and 0.1 for electrons, against a measured 1.2 and 2.8 (Supardan and colleagues, 2019)."], "quench_ps": 13.8, "partly_crystallised": false, "density_g_cm3": 5.075, "optical_permittivity_zz": 4.406, "gap_ev": {"r2scan": 4.113, "hse06": 5.18, "dielectric_dependent_pbe0": 5.728, "dielectric_dependent_pbe0_with_vibrations": 5.649}, "cations": {"Ga": {"anions_around": 4.5, "median_bond_angstrom": 1.883}, "Zr": {"anions_around": 6.516, "median_bond_angstrom": 2.128}}, "largest_force_left_ev_angstrom": 0.057, "structure_from_learned_potential": {"lattice_angstrom": [[11.11, 0.0, 0.0], [0.0, 11.11, 0.0], [0.0, 0.0, 11.11]], "sites_fractional": [["O", 0.7246, 0.2872, 0.0689], ["Zr", 0.3115, 0.3334, 0.539], ["Zr", 0.4088, 0.7581, 0.4764], ["O", 0.9776, 0.5953, 0.0308], ["Zr", 0.9608, 0.812, 0.4271], ["O", 0.4859, 0.1378, 0.2796], ["O", 0.1702, 0.3595, 0.1442], ["Zr", 0.1478, 0.9866, 0.0783], ["O", 0.421, 0.4028, 0.1542], ["O", 0.357, 0.8042, 0.0702], ["Zr", 0.9643, 0.7532, 0.9442], ["O", 0.9466, 0.3778, 0.0643], ["O", 0.0198, 0.075, 0.1705], ["O", 0.775, 0.7906, 0.4144], ["Zr", 0.6574, 0.6433, 0.4071], ["Zr", 0.6602, 0.9221, 0.5109], ["O", 0.0769, 0.4349, 0.8674], ["O", 0.8703, 0.6281, 0.819], ["Zr", 0.7208, 0.9298, 0.9365], ["O", 0.0816, 0.8179, 0.0737], ["O", 0.2337, 0.1856, 0.2553], ["Zr", 0.4055, 0.0614, 0.6156], ["O", 0.7265, 0.0411, 0.2939], ["O", 0.2176, 0.9215, 0.2428], ["O", 0.0315, 0.1916, 0.4348], ["O", 0.4403, 0.3667, 0.4047], ["O", 0.2747, 0.1417, 0.4846], ["O", 0.2242, 0.2563, 0.6934], ["O", 0.0657, 0.1058, 0.9513], ["O", 0.3297, 0.0567, 0.0867], ["Zr", 0.8878, 0.4524, 0.8945], ["Zr", 0.7639, 0.2681, 0.7298], ["Zr", 0.8473, 0.4306, 0.5021], ["O", 0.2648, 0.5575, 0.9226], ["O", 0.519, 0.5815, 0.0202], ["O", 0.4871, 0.5967, 0.3745], ["O", 0.5652, 0.6841, 0.5779], ["Zr", 0.183, 0.7431, 0.2262], ["O", 0.2488, 0.5898, 0.1481], ["Zr", 0.1927, 0.1189, 0.8127], ["O", 0.6691, 0.688, 0.2168], ["O", 0.7852, 0.0697, 0.0398], ["O", 0.3127, 0.4709, 0.647], ["O", 0.7219, 0.2985, 0.5395], ["O", 0.5016, 0.8995, 0.626], ["Zr", 0.3567, 0.5019, 0.2943], ["Ga", 0.3729, 0.6567, 0.9992], ["O", 0.9595, 0.805, 0.6149], ["O", 0.2144, 0.4137, 0.3903], ["Zr", 0.9139, 0.0707, 0.3306], ["Zr", 0.1234, 0.4927, 0.033], ["O", 0.0563, 0.9649, 0.4339], ["Zr", 0.801, 0.3956, 0.2044], ["Zr", 0.5569, 0.772, 0.7464], ["O", 0.7305, 0.8346, 0.6743], ["Zr", 0.4138, 0.9447, 0.9591], ["O", 0.564, 0.9414, 0.8511], ["O", 0.3574, 0.9344, 0.4541], ["Zr", 0.9237, 0.1898, 0.0381], ["Zr", 0.2331, 0.8182, 0.7497], ["O", 0.299, 0.7302, 0.6138], ["O", 0.2252, 0.9843, 0.6582], ["O", 0.5701, 0.0764, 0.5035], ["O", 0.9029, 0.8973, 0.2694], ["Zr", 0.8907, 0.9797, 0.6863], ["Zr", 0.0899, 0.3084, 0.3048], ["O", 0.3797, 0.0741, 0.7991], ["O", 0.6556, 0.7385, 0.8964], ["Ga", 0.6712, 0.6587, 0.0474], ["O", 0.0323, 0.0902, 0.6845], ["Zr", 0.6356, 0.1442, 0.152], ["Zr", 0.3307, 0.2499, 0.1005], ["O", 0.0469, 0.6954, 0.3296], ["Ga", 0.1223, 0.0787, 0.5375], ["Zr", 0.2766, 0.4075, 0.8091], ["Zr", 0.7246, 0.8636, 0.2255], ["O", 0.3939, 0.7746, 0.8425], ["O", 0.7305, 0.4855, 0.3579], ["O", 0.0945, 0.7444, 0.8236], ["O", 0.8989, 0.2362, 0.2326], ["Zr", 0.5723, 0.3962, 0.9858], ["O", 0.2917, 0.6859, 0.356], ["O", 0.9515, 0.4247, 0.3507], ["Zr", 0.5716, 0.2445, 0.4306], ["O", 0.757, 0.0856, 0.7493], ["O", 0.8322, 0.0045, 0.5099], ["O", 0.7443, 0.5076, 0.0478], ["O", 0.6931, 0.3916, 0.8382], ["Ga", 0.8419, 0.7006, 0.6749], ["O", 0.8032, 0.5989, 0.5489], ["O", 0.5973, 0.951, 0.0932], ["O", 0.5081, 0.2181, 0.0367], ["O", 0.5676, 0.8352, 0.3781], ["O", 0.2267, 0.9465, 0.9038], ["O", 0.4606, 0.2413, 0.5976], ["O", 0.6717, 0.2812, 0.2822], ["Zr", 0.3324, 0.0457, 0.3157], ["O", 0.8876, 0.3955, 0.6772], ["O", 0.4447, 0.3938, 0.8665], ["O", 0.8877, 0.9002, 0.8556], ["O", 0.8863, 0.2634, 0.8692], ["O", 0.7982, 0.8036, 0.0586], ["O", 0.2541, 0.2572, 0.9342]]}, "structure_after_r2scan": {"lattice_angstrom": [[11.382, 0.039, 0.132], [0.039, 11.294, -0.017], [0.132, -0.017, 10.68]], "sites_fractional": [["O", 0.7101, 0.2938, 0.0703], ["Zr", 0.2911, 0.3263, 0.5337], ["Zr", 0.4199, 0.7604, 0.4724], ["O", 0.9785, 0.5962, 0.0261], ["Zr", 0.9635, 0.8091, 0.4013], ["O", 0.4944, 0.136, 0.3052], ["O", 0.1901, 0.3791, 0.1279], ["Zr", 0.1468, 0.9976, 0.0819], ["O", 0.4333, 0.4002, 0.1624], ["O", 0.3617, 0.8037, 0.087], ["Zr", 0.9677, 0.7625, 0.95], ["O", 0.9579, 0.3617, 0.1036], ["O", 0.0466, 0.1314, 0.1755], ["O", 0.7839, 0.7919, 0.3933], ["Zr", 0.6613, 0.6499, 0.4001], ["Zr", 0.6611, 0.9369, 0.4978], ["O", 0.0855, 0.4365, 0.8788], ["O", 0.879, 0.6319, 0.8137], ["Zr", 0.7276, 0.9395, 0.9187], ["O", 0.09, 0.827, 0.0744], ["O", 0.253, 0.2081, 0.2563], ["Zr", 0.4045, 0.0546, 0.6164], ["O", 0.7122, 0.0257, 0.312], ["O", 0.2058, 0.9376, 0.2535], ["O", 0.0355, 0.1915, 0.4242], ["O", 0.4346, 0.3788, 0.4227], ["O", 0.2691, 0.1325, 0.4852], ["O", 0.2091, 0.2494, 0.6982], ["O", 0.037, 0.0704, 0.9417], ["O", 0.3355, 0.057, 0.0998], ["Zr", 0.9054, 0.4675, 0.8908], ["Zr", 0.763, 0.258, 0.7389], ["Zr", 0.8376, 0.4345, 0.5073], ["O", 0.2676, 0.5684, 0.912], ["O", 0.5215, 0.5724, 0.0008], ["O", 0.4926, 0.6054, 0.3581], ["O", 0.569, 0.6771, 0.5748], ["Zr", 0.2134, 0.76, 0.2257], ["O", 0.2705, 0.5994, 0.1461], ["Zr", 0.1796, 0.1022, 0.8099], ["O", 0.6763, 0.691, 0.1958], ["O", 0.781, 0.0711, 0.0392], ["O", 0.2991, 0.4562, 0.6548], ["O", 0.7182, 0.304, 0.5503], ["O", 0.5047, 0.895, 0.6143], ["Zr", 0.3623, 0.4995, 0.2986], ["Ga", 0.3801, 0.6573, 0.9989], ["O", 0.9529, 0.8015, 0.5964], ["O", 0.2069, 0.4098, 0.3828], ["Zr", 0.9058, 0.0761, 0.3418], ["Zr", 0.1377, 0.5213, 0.0407], ["O", 0.0398, 0.9633, 0.4474], ["Zr", 0.7972, 0.3874, 0.2065], ["Zr", 0.5589, 0.7731, 0.74], ["O", 0.7272, 0.8395, 0.6598], ["Zr", 0.4255, 0.9479, 0.9668], ["O", 0.5681, 0.9422, 0.845], ["O", 0.3683, 0.935, 0.4422], ["Zr", 0.92, 0.1849, 0.0366], ["Zr", 0.244, 0.8145, 0.7602], ["O", 0.3263, 0.7277, 0.6272], ["O", 0.2258, 0.9717, 0.6625], ["O", 0.5816, 0.0892, 0.5376], ["O", 0.9103, 0.9201, 0.254], ["Zr", 0.9045, 0.9725, 0.6714], ["Zr", 0.0895, 0.3032, 0.2748], ["O", 0.3804, 0.0656, 0.8023], ["O", 0.6647, 0.7414, 0.8898], ["Ga", 0.6687, 0.6449, 0.0297], ["O", 0.0339, 0.0906, 0.6798], ["Zr", 0.6432, 0.1471, 0.169], ["Zr", 0.3379, 0.253, 0.0843], ["O", 0.0596, 0.7019, 0.3018], ["Ga", 0.1193, 0.0814, 0.5263], ["Zr", 0.2583, 0.3904, 0.8177], ["Zr", 0.7258, 0.8661, 0.2108], ["O", 0.4056, 0.7797, 0.8567], ["O", 0.7337, 0.4928, 0.3524], ["O", 0.0967, 0.7522, 0.8195], ["O", 0.8443, 0.2023, 0.2256], ["Zr", 0.565, 0.3831, 0.9913], ["O", 0.2905, 0.6888, 0.3695], ["O", 0.9387, 0.3966, 0.3539], ["Zr", 0.5629, 0.2515, 0.4506], ["O", 0.7779, 0.077, 0.769], ["O", 0.8243, 0.0263, 0.513], ["O", 0.7529, 0.5013, 0.0242], ["O", 0.6382, 0.3418, 0.8236], ["Ga", 0.8378, 0.7092, 0.6716], ["O", 0.8007, 0.6048, 0.5447], ["O", 0.5982, 0.9494, 0.0904], ["O", 0.513, 0.204, 0.0491], ["O", 0.5768, 0.8302, 0.3736], ["O", 0.235, 0.9467, 0.9163], ["O", 0.435, 0.2341, 0.5989], ["O", 0.658, 0.29, 0.296], ["Zr", 0.3366, 0.0559, 0.3096], ["O", 0.8734, 0.4073, 0.6923], ["O", 0.4, 0.3612, 0.92], ["O", 0.8859, 0.8812, 0.833], ["O", 0.8794, 0.2832, 0.8821], ["O", 0.8147, 0.8237, 0.0488], ["O", 0.2224, 0.22, 0.9449]]}, "run_times": ["r²SCAN and HSE06 on the channel's crystal in our DFT code (8 atoms): 8 s on 16 vCPUs (Intel Xeon).", "melt, quench and vibrations of the glass with PET-MAD, 6 runs (103 atoms): 2,707 to 3,228 s each on 4 vCPUs (AMD EPYC).", "r²SCAN relaxation of the glass in our DFT code, 6 runs (103 atoms): 132 to 308 s each on 16 vCPUs (AMD EPYC).", "levels of the glass in our DFT code, once with HSE06 and twice with dielectric-dependent PBE0, 6 runs (103 atoms): 269 to 403 s each on 16 vCPUs (AMD EPYC, Intel Xeon).", "melt and quench of the insulator on the channel with PET-MAD, 10 runs (283 atoms): 872 to 1,449 s each on 16 vCPUs (AMD EPYC, Intel Xeon).", "r²SCAN relaxation of the stack in our DFT code, 10 runs (379 atoms): 278 to 440 s each on 16 vCPUs (Intel Xeon)."]}